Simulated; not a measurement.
{"subject": "Diffusion of one Fe adatom on bare tetragonal W₂N(001), of the β-Mo₂N type", "series": ["Adatoms on bare tetragonal W₂N(001), of the β-Mo₂N type, in which the adatom changes", "Fe adatoms on bare faces of compounds and semiconductors, in which the substrate changes"], "substrate": "The cell has W₆₄N₃₂ and one adatom, in 12.10 × 12.10 Å at 90°, and is 21.8 Å high. The slab was cut from the bulk crystal, with 4 atomic layers. The lowest 2 are held at the bulk's places. The best arrangements from annealing with the learned potential PET-MAD-S were at most 0.01 eV lower in DFT. Its lattice constants are r²SCAN+rVV10's. This ordered crystal is a model of the cubic phase, whose N atoms are disordered. So a structure in which the slab's atoms have moved far can count some of that gain as binding. The clean slab was relaxed in each semilocal method, also from one random shake, which found nothing lower by over 0.02 eV.", "method": {"rev-vdW-DF2": "Plane-wave PAW in the DFT code, with a cutoff of 510 eV (the middle of a smooth one), 3 × 3 k-points centred on Γ, Gaussian smearing of 0.15 eV extrapolated to zero, and a dipole correction. Spin is collinear, with a free moment. Each site and saddle is converged to 0.03 eV/Å on DFT's own forces, and each saddle's DFT curvature along its path is negative or nearly zero, unless a doubt says otherwise. Forces had an SCF tolerance of 1e-6 eV an atom, which is looser than the default. Each energy had the default, and the program's search for lower electronic states. In a magnetic slab that search keeps the order of the slab's moments.", "r²SCAN+rVV10": "Converged in the same way in the same cell, with a cutoff of 510 eV. Its points began at rev-vdW-DF2's, and it had no search of its own for other sites or paths.", "RPBE": "Converged in the same way in the same cell, with a cutoff of 510 eV. Its points began at rev-vdW-DF2's, and it had no search of its own for other sites or paths.", "search": "The learned potential PET-OMat-S v1.0.0, corrected to this case's 31 rev-vdW-DF2 points, proposed the structures. From 9 unlike places it found 2 sites and traced 2 paths between sites. Exchange with the surface's atoms isn't covered. Every energy here is DFT's, but which sites a saddle joins, and the stability of each point in other directions, rest on that corrected potential.", "left_out": "The energies have no zero-point or thermal part, and no spin–orbit coupling. The cell is neutral, and the surface has no defects but those named."}, "known_errors": ["Against 87 measured barriers on flat faces, mostly of metals, r²SCAN+rVV10's median error is 26% (0.08 eV), more often too high than too low, which misses our mark of 20%. Between cases that share an adatom or a substrate and differ by over 0.1 eV, it has the right order in 169 of 186 pairs, with a mean error of 47% of the mean difference. The measurements have errors too, and those of different laboratories sometimes differ severalfold. Only 9 of them aren't on metals (Ge(001), Si(001), TiO2(110), graphene), and there the median error is 31% (0.09 eV), or 26% in PBEsol.", "Against 26 measured adsorption energies of metal atoms, nearly all on metals, r²SCAN+rVV10's median error is 26% (0.53 eV; always guessing the measured median gives 15%), and it binds too strongly in 21. That misses our mark of 10%.", "A harder search from other starts, begun on another potential, was made for 19 random cases of this sort (4 slower ones, on the less symmetric faces above all, had not ended, and may do worse). It changed 1 of 18 barriers by over 0.03 eV (+0.12 eV), and 3 more had a value in only one of the searches. Rearranged structures are only met by chance, and it met one over 0.1 eV below the usual search's lowest in 4 of those cases. In one its lowest site was 0.1 eV (3%) lower.", "Thicker or wider slabs of this sort weren't tried with an adatom."], "meanings": "An adsorption energy is from the clean slab and the free atom, and is negative where the atom binds. A barrier for hopping is the highest saddle on the lowest route that was found from the adatom's lowest site to a copy of it, less that site's energy. A structure counts as rearranged, and not as a site, if an atom of the slab has left its place, or if the adatom lies over 2 Å below where it would touch the slab from above (by covalent radii).", "doubts": ["Some of these results are doubtful; see the notes after them."], "energies_eV": {"barrier for hopping, in the easiest direction": {"rev-vdW-DF2": 0.974, "r²SCAN+rVV10": 1.049, "RPBE": 0.915}, "adsorption energy": {"rev-vdW-DF2": -4.285, "r²SCAN+rVV10": -4.295, "RPBE": -3.548}, "adsorption energy in the rearranged structure": {"rev-vdW-DF2": -4.92}}, "agreement_between_methods": ["The barrier for hopping spans 0.134 eV among these 3 methods, or 14% of their mean size.", "The adsorption energy spans 0.747 eV among these 3 methods, or 18% of their mean size.", "They agree on the sign of each energy that more than one of them gives."], "rates_per_second": {"about": "At 25, 100, 250 and 400 °C, for crossing one copy of that saddle from the site that its barrier counts from, by transition-state theory with no tunnelling or recrossing. Every method takes rev-vdW-DF2's prefactors, which treat the adatom alone, on a held slab, as a quantum harmonic oscillator. The prefactors haven't been checked against measurements, and an error of 0.1 eV in a barrier changes a rate 49-fold at 25 °C and 5.6-fold at 400 °C.", "hopping, in the easiest direction": {"prefactor": "4.1e12, 4.1e12, 4.1e12, 4.1e12 (from vibrations of 4.1, 4.4 and 4.8 THz at the site, and 3.8 and 5.7 THz across the saddle)", "rev-vdW-DF2": "1.4e-4, 2.9e-1, 1.7e3, 2.1e5", "r²SCAN+rVV10": "7.6e-6, 2.8e-2, 3.2e2, 5.7e4", "RPBE": "1.4e-3, 1.8e0, 6.2e3, 5.7e5", "fastest_over_slowest": "1.8e2, 65, 20, 10"}}, "routes_in_rev-vdW-DF2": {"barrier for hopping, in the easiest direction": "Routes of this height span the whole plane. On the corrected potential one of them has 2 moves, of 2.9 and 2.9 Å, and advances by (-3.0, -3.0) Å."}, "sites_and_saddles_in_rev-vdW-DF2": {"lowest site": {"nearest_neighbours_A": "1 W at 2.54, 1 W at 2.55, 1 W at 2.59, 1 W at 2.60", "height_over_the_clean_slab's_outermost_atom_A": 1.2, "most_displaced_atom_of_the_slab": "N, by 0.08 Å", "adatom's_Bader_charge_e": -0.11, "adatom's_Hirshfeld_moment_muB": 2.87, "cell's_moment_muB": 2.95, "change_in_the_work_function_eV": 0.04, "atoms_around_the_adatom_A": "Fe 0.00 0.00 0.00; W -1.49 1.49 -1.43; W 1.49 -1.50 -1.43; W 1.50 1.49 -1.50; W -1.50 -1.50 -1.50; W 0.00 0.00 -3.21; N -0.01 3.07 -1.25; N 3.08 -0.01 -1.25; N -3.08 0.00 -1.25; N 0.00 -3.08 -1.25; N -1.51 1.51 -3.48; N 1.51 -1.52 -3.48"}, "saddle of the hop": {"energy_over_the_lowest_site_eV": 0.974, "nearest_neighbours_A": "1 N at 2.36, 1 W at 2.40, 1 W at 2.48", "height_over_the_clean_slab's_outermost_atom_A": 1.63, "most_displaced_atom_of_the_slab": "N, by 0.13 Å", "adatom's_Bader_charge_e": 0.03, "adatom's_Hirshfeld_moment_muB": 2.97, "cell's_moment_muB": 2.84, "change_in_the_work_function_eV": -0.07, "adatom's_rough_share_of_the_motion_along_the_path": 0.97, "atoms_around_the_adatom_A": "Fe 0.00 0.00 0.00; N -0.14 1.58 -1.74; W 1.38 -0.01 -1.97; W -1.66 -0.09 -1.84; N 2.94 -1.52 -1.68; W 1.37 -2.98 -1.89; W 1.45 3.07 -1.89; N -3.18 -1.54 -1.62; W -1.62 -3.03 -1.98; W -0.15 -1.53 -3.66; W -1.63 3.03 -1.98; W -0.11 1.52 -3.89"}, "other site 1": {"energy_over_the_lowest_site_eV": 0.765, "nearest_neighbours_A": "1 N at 1.91, 1 W at 2.61, 1 W at 2.82, 1 W at 2.83, 1 W at 3.04", "height_over_the_clean_slab's_outermost_atom_A": 1.52, "most_displaced_atom_of_the_slab": "N, by 0.37 Å", "adatom's_Bader_charge_e": 0.14, "adatom's_Hirshfeld_moment_muB": 3.18, "cell's_moment_muB": 3.27, "change_in_the_work_function_eV": 0.03, "atoms_around_the_adatom_A": "Fe 0.00 0.00 0.00; N 0.23 -0.22 -1.88; W -1.30 1.31 -1.85; W -1.39 -1.74 -1.73; W 1.75 1.39 -1.73; W 1.69 -1.69 -1.88; W 0.18 -0.18 -3.91"}, "rearranged structure": {"energy_over_the_lowest_site_eV": -0.635, "nearest_neighbours_A": "1 N at 1.81, 1 W at 2.28, 1 W at 2.33, 1 W at 2.66, 1 W at 2.68", "height_over_the_clean_slab's_outermost_atom_A": 0.68, "most_displaced_atom_of_the_slab": "N, by 1.78 Å, with its neighbours 1 Fe at 1.81, 1 W at 1.95, 1 W at 1.98 Å", "adatom's_Bader_charge_e": -0.17, "adatom's_Hirshfeld_moment_muB": 0.0, "change_in_the_work_function_eV": 0.14, "atoms_around_the_adatom_A": "Fe 0.00 0.00 0.00; N 1.78 -0.04 0.34; W -1.28 1.55 -1.08; W -1.36 -1.66 -0.93; W 1.99 -1.49 -0.95; W 2.03 1.51 -0.87; W 0.34 0.00 -2.76; N -1.17 -1.51 -2.97; N 1.84 1.50 -2.95; W -2.71 -0.03 -2.72; W 0.37 3.03 -2.67; W 0.30 -3.04 -2.68; N -2.76 3.07 -0.67"}}, "clean_surface": {"work_function_eV": {"rev-vdW-DF2": 4.22, "r²SCAN+rVV10": 3.87, "RPBE": 3.7}, "top_layer's_d_band_centre_from_the_Fermi_level_eV": {"rev-vdW-DF2": {"W": -0.22}}, "largest_Hirshfeld_moment_of_an_atom_muB": {"rev-vdW-DF2": 0.0, "r²SCAN+rVV10": 0.42, "RPBE": 0.0}}, "free_atom": {"moment_muB": {"rev-vdW-DF2": 4.0, "r²SCAN+rVV10": 4.0, "RPBE": 4.0}}, "notes_on_the_results": {"doubts": ["In r²SCAN+rVV10 another search's lowest site relaxed into a rearranged structure, 0.63 eV under its own. So its barriers are those of a metastable adatom.", "In RPBE another search's lowest site relaxed into a rearranged structure, 0.77 eV under its own. So its barriers are those of a metastable adatom.", "The search met a structure in which the atom has gone beneath the surface, or displaced or reacted with its atoms, and which is 0.64 eV lower in rev-vdW-DF2. So any barriers are those of a metastable adatom, and the barrier to that structure, which wasn't calculated, may be lower.", "The clean slab is magnetic in r²SCAN+rVV10 (up to 0.42 μB on an atom), but not in rev-vdW-DF2 and RPBE. That magnetism may be an error of the functional, which its values then carry."]}, "run_times": ["r²SCAN+rVV10 relaxation of a clean slab (96 atoms): 4,241 s on 16 vCPUs (AMD EPYC).", "rev-vdW-DF2 relaxation of a clean slab, 2 runs (96 atoms): 83 to 609 s each on 16 vCPUs (AMD EPYC).", "search for sites and paths on the learned potential PET-OMat-S v1.0.0 (97 atoms): 172 s on 8 vCPUs (AMD EPYC).", "rev-vdW-DF2 single points that steer the search in the DFT code, 7 runs (97 atoms): 148 to 387 s each on 16 vCPUs (AMD EPYC, AMD EPYC 9755, Intel Xeon, Intel Xeon 6975P-C).", "search for sites and paths on the learned potential PET-OMat-S v1.0.0, corrected to the DFT points so far, 3 runs (97 atoms): 157 to 192 s each on 8 vCPUs (AMD EPYC, Intel Xeon).", "rev-vdW-DF2 points that settle a minimum, and its search for lower states, in the DFT code, 3 runs (97 atoms): 846 to 1,469 s each on 16 vCPUs (AMD EPYC, Intel Xeon).", "rev-vdW-DF2 points that settle a saddle, and its search for lower states, in the DFT code (97 atoms): 6,667 s on 16 vCPUs (Intel Xeon).", "rev-vdW-DF2 single point of a clean slab, with the search for lower states, in the DFT code (96 atoms): 494 s on 16 vCPUs (AMD EPYC).", "rev-vdW-DF2 states of a free atom in the DFT code (1 atoms): 270 s on 8 vCPUs (AMD EPYC).", "rev-vdW-DF2 single points for the adatom's vibrations in the DFT code, 2 runs (97 atoms): 1,143 to 1,149 s each on 16 vCPUs (AMD EPYC 9755).", "r²SCAN+rVV10 single point of a clean slab, with the search for lower states, in the DFT code (96 atoms): 2,862 s on 16 vCPUs (AMD EPYC).", "r²SCAN+rVV10 states of a free atom in the DFT code (1 atoms): 74 s on 8 vCPUs (AMD EPYC).", "r²SCAN+rVV10 points that settle a minimum, and its search for lower states, in the DFT code (97 atoms): 683 s on 32 vCPUs (AMD EPYC).", "r²SCAN+rVV10 points that settle a saddle, and its search for lower states, in the DFT code (97 atoms): 1,562 s on 32 vCPUs (AMD EPYC).", "RPBE relaxation of a clean slab, 2 runs (96 atoms): 103 to 472 s each on 16 vCPUs (AMD EPYC).", "RPBE single point of a clean slab, with the search for lower states, in the DFT code (96 atoms): 574 s on 16 vCPUs (AMD EPYC).", "RPBE states of a free atom in the DFT code (1 atoms): 70 s on 8 vCPUs (AMD EPYC).", "RPBE points that settle a minimum, and its search for lower states, in the DFT code (97 atoms): 1,401 s on 16 vCPUs (Intel Xeon).", "RPBE points that settle a saddle, and its search for lower states, in the DFT code (97 atoms): 1,935 s on 16 vCPUs (Intel Xeon).", "r²SCAN+rVV10 points that settle a minimum, and its search for lower states, in the DFT code (97 atoms): 187 s on one H100.", "RPBE points that settle a minimum, and its search for lower states, in the DFT code (97 atoms): 111 s on one H100."]}